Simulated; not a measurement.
{"formula": "AgBSe2", "space_group": "I-42d", "property": "point defect", "of": {"defect": "F on Se's site"}, "method": {"name": "r²SCAN supercell at one k-point, searched from several starting structures in PBEsol, corrected for its size, and set against HSE06's band edges", "program": "VASP 6.6.1, with our DFT code for the band edges and the permittivity, and pydefect 0.10.1 for the correction"}, "notes": ["Charges from +1 to −3 were calculated, in a supercell of 48 atoms whose images lie 10.2 Å apart. There, at one mean-value k-point, away from Γ, VASP relaxed 22 defect structures with PBEsol, and then, with r²SCAN, the best at each charge that the defect held. A relaxation stops, often at its first step in the second functional, once it is predicted to gain under 4 meV more in the first or 8 meV in the second, and that gain is counted. One that runs out of steps may have up to 50 meV left. The size correction (after Kumagai and Oba) uses a static permittivity of 9.3 to 10.8 by axis.", "Only the nearest neighbours are listed, so longer bonds may be left out.", "The remaining notes are on the crystal's structure and ground state.", "r²SCAN puts Cu's and Ag's filled d levels too high, so such a compound's gap is typically 0.6 to 1.1 eV too narrow, and can close."], "caution": "Some of these results are doubtful; see the notes after them.", "values": {"stable_charges": null, "transition_levels": null, "formation_energy_with_fermi_level_at_valence_band_top_eV": null, "formation_energy_with_fermi_level_in_mid_gap_eV": null}, "structure": {"cell": {"a": 5.79, "c": 9.119}, "sites": [["Ag", "4a", 0, 0, 0], ["B", "4b", 0, 0, 0.5], ["Se", "8d", 0.3302, 0.25, 0.125]], "relaxed_in": "r²SCAN", "starting_structure": "a calculated one from the Alexandria database"}, "ground_state": {"method": "r²SCAN", "program": "our DFT code", "energy_above_hull_meV_per_atom": 54, "magnetic_order": "none"}, "notes_on_the_results": {"notes": ["The band edges are HSE06's, by our DFT code, 2.6 eV apart. Aligned by the mean electrostatic potential, HSE06's valence-band top lies 0.35 eV below r²SCAN's, and its conduction-band bottom 0.13 eV above r²SCAN's, whose gap is 2.13 eV with the supercell's settings. Unless it is said below, a deep level stays put while those edges move, so its depth changes by that edge's shift.", "The defect's levels aren't settled, since at a charge of −3 the whole cell rearranged. Started from the same rearrangement, the perfect supercell gains nothing that matters in PBEsol, so the rearrangement is the defect's own, and reaches too far for this cell.", "The study goes on without counting those runs of the defect, so none of the numbers below is settled. As the Fermi level rises through the gap, the defect's charge goes from +1 to 0, then −1, then −2. (+1/0) lies 1.09 eV above the valence-band top and 1.53 eV below the conduction-band bottom. (0/−1) lies 1.58 eV above the valence-band top and 1.04 eV below the conduction-band bottom. (−1/−2) lies 2.17 eV above the valence-band top and 0.45 eV below the conduction-band bottom. A missing state could only deepen the donor level.", "At a charge of +1, it has 1 B at 1.37 Å, where Se had 2 B at 2.09 Å and 2 Ag at 2.66 Å (of which 2 Ag are now 3.05 to 3.16 Å away and 1 B is now 3.50 Å away), and lies 0.8 Å off the site, and one B atom has moved 0.8 Å away from the defect's site. At a charge of 0, with one unpaired electron and 50% of the atoms' spin on one B and one Ag, it has 1 B at 1.37 Å, where Se had 2 B at 2.09 Å and 2 Ag at 2.66 Å (of which 2 Ag are now 2.98 to 3.19 Å away and 1 B is now 3.69 Å away), and lies 0.9 Å off the site, and one Se atom has moved 1.2 Å towards the defect's site. At a charge of −1, it has 1 B at 1.37 Å and 2 Ag at 2.49 to 2.76 Å, where Se had 2 B at 2.09 Å and 2 Ag at 2.66 Å (of which 1 B is now 3.09 Å away), and lies 1.1 Å off the site, and one Ag atom has moved 1.7 Å off its site. At a charge of −2, with one unpaired electron and 41% of the atoms' spin on one B, it has 1 B at 1.36 Å and 2 Ag at 2.52 to 2.75 Å, where Se had 2 B at 2.09 Å and 2 Ag at 2.66 Å (of which 1 B is now 2.96 Å away), and lies 1.1 Å off the site, and one Ag atom has moved 1.7 Å off its site.", "Formation energy, not settled: 1.53 eV with the Fermi level in mid-gap (0.44 eV at the valence-band top and 0.04 eV at the conduction-band bottom), under the conditions of growth that favour the defect most, with chemical potentials, counted from the elements at 0 K, of −3.87 eV for F and −0.11 eV for Se, in equilibrium with solid BSe from our own calculations, solid BSe₂ from the Materials Project and solid BF₃ from the Materials Project. These energies put the crystal 54 meV per atom above its competing phases of other formulas, so it is taken as level with them, which narrows the chemical potentials' range or fixes them.", "At a charge of +1 the defect can capture an electron from the conduction-band bottom, which frees 1.53 eV. Its luminescence isn't settled, since its levels aren't, so these numbers are only for information. The atoms then move, by 7.6 amu^½ Å in mass-weighted distance, and give 0.53 eV to phonons, so the emission peaks at 1.00 eV. Of that relaxation, 0.04 eV is the correction for the cell's size, mostly for the ions' polarisation beyond it. The motion and its forces are only those within the cell. By the forces that set off that motion, the phonons' mean energy is 28 meV, and so the Huang–Rhys factor is 19. That makes the band 0.29 eV wide at half its height in the cold, and 0.41 eV at 300 K. The two states' parabolas cross 0.47 eV up, which is the classical barrier to capture without light. Any error in HSE06's gap passes into these energies.", "At a charge of −3 at least one starting structure didn't settle, or rearranged the whole cell, and is left out.", "These further numbers aren't settled. Another state at a charge of −3 isn't counted, since the whole cell rearranged. If it is counted, then by r²SCAN's own states, at +1, 0, −1, −2 and −3, the uncounted state at a charge of −3 misses being stable by 0.22 eV."], "on_the_method": {"known_error": "Twenty donors' levels were 0.15 eV from measured ones on average, but the seven deeper than 0.1 eV were 0.4 off and the worst 1.4; formation energies were 0.5 eV off for Schottky and Frenkel pairs, nearly all in halides, and a like calculation of neutral oxygen vacancies was 0.8 eV off."}}, "run_times": {"this_property": ["Our DFT code, r²SCAN single point (8 atoms, 75 k-points): 8 s on 4 vCPUs (Intel Xeon Platinum 8488C).", "Our DFT code, HSE06 single point with band energies (8 atoms, 75 k-points, bands at 5 k-points): 72 s on 16 vCPUs (Intel Xeon).", "Our DFT code, r²SCAN single point with band energies (8 atoms, 5×5×5 k-mesh, bands at 4 k-points): 7 s on 4 vCPUs (Intel Xeon).", "Our DFT code, r²SCAN DFPT Γ-point phonons, permittivity and Born charges with their ground state (8 atoms, 5×5×5 k-mesh, further k-points of its own for the field's response): 32 s on 16 vCPUs (AMD EPYC).", "pydefect, finite-size charge corrections, 24 runs: 2 to 3 s each on 4 vCPUs, summing to 55 s.", "Its runs, timed or not, include those on the perfect crystal, and any on an element, but not those behind its hull of competing phases."]}}